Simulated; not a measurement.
{"formula": "PbSnTe2", "space_group": "R3m", "property": "band gap", "method": {"name": "HSE06, without phonons or spin–orbit coupling, but for the values that name the coupling", "program": "dft", "known_error": "In our tests on 56 compounds of Tl, Pb or Bi, HSE06 without spin–orbit coupling missed the measured gap by 0.5 eV on average, and was usually too wide."}, "notes": ["HSE06's band edges were sought on its k-mesh, at points where the ground state's bands lie at or near their edges, and where its own levels pointed to a narrower gap. So a place that symmetry doesn't fix is usually taken from those bands, and is only rough.", "The change that spin–orbit coupling makes to the gap is from HSE06 made self-consistent with it.", "The gap with the coupling is the one to compare with measurement.", "In our tests on 16 gaps under 4 eV, HSE06 with the coupling was 0.2 eV narrower than measured on average, and it can be 1 eV narrower in an ionic crystal.", "Coordinates of k are in the reciprocal axes of the conventional cell."], "caution": "Some of these results are doubtful; see the notes after them.", "values": {"band_gap_eV": 0.52, "gap_type": "indirect", "valence_top_at": "Γ", "conduction_bottom_at": "near k = (0.17, 0.41, 1)", "least_direct_gap_eV": 1.25, "least_direct_gap_at": "near k = (0.03, 0.01, 0)", "band_gap_with_spin_orbit_eV": 0.17, "least_direct_gap_with_spin_orbit_eV": 0.54}, "structure": {"cell": {"a": 4.42, "c": 24.235}, "sites": [["Pb", "3a", 0, 0, 0], ["Sn", "3a", 0, 0, 0.172], ["Te", "3a", 0, 0, 0.5937], ["Te", "3a", 0, 0, 0.7713]], "relaxed_in": "r²SCAN+rVV10", "starting_structure": "a calculated one from the Alexandria database"}, "ground_state": {"method": "r²SCAN+rVV10", "program": "dft", "energy_above_hull_meV_per_atom": 58, "band_gap_eV": 0.33, "band_gap_with_spin_orbit_eV": 0.0, "magnetic_order": "none"}, "notes_on_the_results": {"notes": ["In so narrow a gap the coupling may have inverted the bands, which this calculation doesn't check.", "The remaining notes are on the crystal's structure and ground state.", "Another structure of this formula, one from the Materials Project in space group R-3m, lies 53 meV per atom below the crystal."]}, "run_times": {"this_property": ["HSE06 single point with band energies (4 atoms, 108 k-points, bands at 9 k-points): 20 s on 16 vCPUs (AMD EPYC).", "HSE06+SOC single point with band energies, 5 runs (4 atoms, 108 k-points): from 2.2 min (bands at 2 k-points) to 3.2 min (bands at 15 k-points) on 16 vCPUs (AMD EPYC), summing to 13 min.", "Together these used 3.6 vCPU-hours."]}}